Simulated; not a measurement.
{"formula": "La5CoSn", "space_group": "P4/mmm", "property": "relaxed structure and formation energy", "method": {"name": "r²SCAN", "program": "dft", "known_error": "On magnetic metals in our tests, it missed measured formation enthalpies by 0.08 eV per atom and volumes by 2% on average. Its competing phases and elements may have used any of our builds. Put on one zero, their energies agreed within 0.13 meV per atom in nine of ten, but about one magnetic run in fifty ended in another state."}, "notes": ["A learned potential took the relaxation's first steps, and DFT finished it. No distortion of lower symmetry was looked for, except any that an order of spins or orbitals brings, so the crystal may be unstable against one.", "The values with spin–orbit coupling rest on a further run, with no atom moved and the spins started along c. All the others leave it out.", "The hull is built from a list of measured and predicted phases of these elements, in the same method. Most of those were relaxed by a learned potential and then loosely by DFT, which in a few left the potential's cell as it was.", "In our tests the cohesive energies of 22 transition metals missed by 0.4 eV per atom on average, and a compound carries its elements' errors in proportion.", "The states at the Fermi level are averaged over about 0.1 eV.", "A label such as La1 counts that element's sites, in the structure's order.", "The formation energy is relative to double hcp La, ferromagnetic fcc Co (lower in r²SCAN than its usual form) and grey Sn.", "Our list of phases has no other structure of this formula, so none was compared.", "r²SCAN puts the magnetic metals Cr, Fe and Co too low in energy beside many of their compounds, so one that has been made can seem unstable, most of all where that element is among its competing phases. In our tests, the formation energies of CoSb, Co₂P, Zr₂Co, HfCo₂, FeGe, FeSi and Cr₃Si lay about 0.1 to 0.2 eV per atom above measured ones, but those of Pt's alloys with Cr or Fe (CrPt₃, FePt, FePt₃ and Fe₃Pt) lay about as far below. r²SCAN puts grey tin, the reference for Sn, about 0.1 eV per atom too far below white tin, the metal (against the real difference in Mehl et al., arXiv:2010.07168). So a metal's formation energy can be about 0.1 eV too high for each Sn atom, as our fit to measured intermetallics also finds, with a wide scatter. That changes its energy above the hull only where elemental Sn is a competing phase.", "r²SCAN can give a metal moments that are too large, or that the real one lacks, and can choose the wrong order."], "caution": "Some of these results are doubtful; see the notes after them.", "values": {"formation_energy_eV_per_atom": -0.282, "energy_above_hull_meV_per_atom": 74, "cohesive_energy_eV_per_atom": 4.23, "band_gap_eV": 0.0, "states_at_fermi_level_per_eV_per_atom": 0.87, "unenhanced_sommerfeld_coefficient_mJ_per_K2_per_mol_of_atoms": 2.06, "density_g_per_cm3": 6.86, "volume_Å3_per_atom": 30.17, "magnetic_order": "ferromagnetic", "kind_of_order_is_decided_in_this_method": false, "net_moment_μB_per_formula_unit": 1.43, "formation_energy_with_spin_orbit_eV_per_atom": -0.282, "band_gap_with_spin_orbit_eV": 0.0, "states_at_fermi_level_with_spin_orbit_per_eV_per_atom": 0.89, "dimensions_of_bonding": 3, "is_polar": false, "nearest_neighbours_Å": {"La–Co": 3.01, "La–La": 3.28, "La–Sn": 3.56}, "neighbours": {"La1": "8 La at 3.56 Å and 4 Sn at 3.57 Å [cuboctahedron]", "La2": "2 Co at 3.01 Å, 7 La (1 at 3.28, 2 at 3.56 and 4 at 3.57 Å) and 2 Sn at 3.56 Å", "Co": "8 La at 3.01 Å [cube]", "Sn": "12 La (8 at 3.56 and 4 at 3.57 Å) [cuboctahedron]"}, "lowest_mixture_of_other_formulas": [{"formula": "La5CoSn2", "space_group": "Pbam", "share_of_atoms": 0.571, "formation_energy_eV_per_atom": -0.593, "structure_is_by_analogy": true}, {"formula": "La4Co", "space_group": "I4_1/amd", "share_of_atoms": 0.357, "formation_energy_eV_per_atom": -0.05, "structure_is_from": "Alexandria"}, {"formula": "La", "share_of_atoms": 0.071}], "energy_above_that_mixture_meV_per_atom": 74}, "structure": {"cell": {"a": 5.043, "c": 8.304}, "sites": [["La", "1a", 0, 0, 0], ["La", "4i", 0, 0.5, 0.3025], ["Co", "1b", 0, 0, 0.5], ["Sn", "1c", 0.5, 0.5, 0]], "relaxed_in": "r²SCAN", "before_relaxation": {"source": "a calculated one from the Alexandria database", "space_group": "P4/mmm", "cell": {"a": 4.988, "c": 8.33}, "sites": [["La", "1a", 0, 0, 0], ["La", "4i", 0, 0.5, 0.3028], ["Co", "1b", 0, 0, 0.5], ["Sn", "1c", 0.5, 0.5, 0]]}}, "notes_on_the_results": {"notes": ["The magnetic order is undecided, since the lowest states are too close to rank with confidence."]}, "run_times": {"relaxation_and_ground_state": ["The learned potential PET-OMat, first guess at the structure, which DFT may not use (7 atoms): 9 s on 4 vCPUs (AMD EPYC).", "r²SCAN single point, 13 runs: from 8 s (7 atoms, 150 k-points, light settings) to 62 s (7 atoms, 400 k-points, spin-polarised) on 4 vCPUs (Intel Xeon), summing to 6.6 min.", "r²SCAN single point, 7 runs (spin-polarised): from 16 s (14 atoms, 96 k-points, light settings) to 48 s (28 atoms, 48 k-points, light settings) on 16 vCPUs (Intel Xeon), summing to 3.4 min.", "r²SCAN relaxation, 3 runs (spin-polarised, 5 steps): from 23 s to 26 s (both of those: 14 atoms, 96 k-points) on 16 vCPUs (Intel Xeon), summing to 74 s.", "r²SCAN single point with band energies (7 atoms, 400 k-points, bands at 123 k-points, spin-polarised): 28 s on 16 vCPUs (Intel Xeon).", "r²SCAN single point with density of states (7 atoms, 108 k-points, 864-point k-mesh for the density of states, spin-polarised): 15 s on 16 vCPUs (Intel Xeon).", "r²SCAN+SOC single point with density of states (7 atoms, 108 k-points, 864-point k-mesh for the density of states): 60 s on 16 vCPUs (Intel Xeon).", "Together these used 2.1 vCPU-hours."]}}